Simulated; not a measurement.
{"property": "adsorption energy", "adsorbate": "SiH2", "adsorbate_name": "silylene", "adsorbate_formula": "H2Si", "surface": "α-cristobalite SiO₂(101) with 4.9 single silanols per nm²", "series": ["Adsorption of SiHx on α-cristobalite SiO₂(101) with 4.9 single silanols per nm², changing the number of H", "Adsorption of SiH2 on hydroxylated crystalline oxides, changing the oxide", "Adsorption of SiH2 on hydroxylated SiO₂, changing its form and face", "Adsorption of SiH2 on the metals, nitrides and oxides that meet in selective deposition, changing the surface"], "definition": "The energy of the slab with one adsorbate, less those of the relaxed clean slab and the free adsorbate, so that a negative one means binding. It has no zero-point, thermal or spin–orbit term.", "method": "Plane-wave PAW DFT, with a dipole correction and Gaussian smearing of 0.01 eV, extrapolated to none. r²SCAN+rVV10 relaxed the slabs at a cutoff of 570 eV with the Γ point. rev-vdW-DF2, RPBE-D3, HSE06-D3 and ωB97M-V are self-consistent single points on those structures, at 510 eV (570 for ωB97M-V). D3 is the dftd3 library's, with zero damping for RPBE and Becke–Johnson damping for HSE06. The free adsorbate is in a box, at Γ. The DFT code's cutoffs are the middle of a smooth edge, and its single points have its search for lower electronic states. The slab's runs have no spin, and that with the adsorbate was tested for a magnetic state.", "slab": "The slab was cut from the bulk crystal, with two sheets of tetrahedra. Its lowest layers are held at the bulk's places, and their cut bonds are capped with H. Its top was annealed with the learned potential PET-MAD-S 1.6, and r²SCAN+rVV10 then chose among several forms. Its cell has 64 O, 32 Si and 16 H, and one adsorbate on one side, which is 0.61 per nm².", "search": "The learned potential PET-MAD with D3 proposed poses from 80 starts and 24 further moves, and a second search proposed other sites for a product. DFT took a few steps in 10 trials, and went on to relax 4. The search was for the whole molecule, and didn't look for its reactions, whose products may lie much lower. Starts were put in contact, so a barrier may lie between the gas and a structure here.", "known_errors": "Against 14 measured energies of small molecules on hydroxylated silica, r²SCAN+rVV10 failed our check. It missed them by 0.51 eV on average (95% of their mean), mostly binding too strongly, and changes between like cases by 0.30 eV (326%). The other methods' errors in the energies were 83% in rev-vdW-DF2, 78% in RPBE-D3, 101% in HSE06-D3 and 93% in ωB97M-V. All but one of those cases set a powder against the best site of a small patch of glass, which has deep hollows and strained Si. They leave out additions across a Si–O bond, by a rule made after the first results. On quartz, the one crystal, r²SCAN+rVV10's error was 5%. None of those adsorbates had Si. In 76 adsorptions of molecules on silicon and, less often, its oxide and nitride, mostly weak ones, the mean differences from our values corrected to CCSD(T) were 8% (0.05 eV) for r²SCAN+rVV10, 10% for rev-vdW-DF2, 12% for ωB97M-V, 15% for RPBE-D3 and 17% for HSE06-D3. In 70 random cases, two searches that were at least as thorough as this one differed by over 0.05 eV in five (by up to 1.2 eV, or about 50%), and in a sixth only one of them found a minimum with the molecule whole. So a lower structure is missed in a few per cent or more. In 25 cases, 1.3 to 2 times the area moved the energy by 0.02 eV on average (1%), and 0.19 at most. In 27 cases on nine crystalline faces, a slab half as thick again moved it by 0.01 eV on average (1%) and 0.08 at most, but on rutile TiO₂(110) the thickness moved it by up to 0.3 eV (12%).", "adsorption_energy_eV": {"r²SCAN+rVV10": -1.26, "rev-vdW-DF2": -1.12, "RPBE-D3": -0.97, "HSE06-D3": -1.31, "ωB97M-V": -1.06}, "agreement": "The 5 functionals agree on the sign. They span 0.34 eV, or 27% of r²SCAN+rVV10's value.", "lower_product_from_another_start": {"about": "So in r²SCAN+rVV10 the whole adsorbate is at best metastable. The barrier to this wasn't calculated and may be high, and other products may lie lower.", "binding": "It has become H3OSi (with OH from the slab, bonded to the surface's Si). Within the slab 1 Si–O bond opened.", "energy_from_the_same_zero_eV": {"r²SCAN+rVV10": -2.58, "rev-vdW-DF2": -2.39, "RPBE-D3": -2.33, "HSE06-D3": -2.6, "ωB97M-V": -2.25}}, "in_r²SCAN+rVV10": {"geometry": {"about": "A bond here is a distance within 0.4 Å of the sum of two covalent radii, or 0.3 Å with H.", "binding": "Its Si is bonded to 1 O of the surface.", "bonds_to_the_surface": {"adsorbate Si (which had bonds to 2 H) to surface O (which had bonds to 1 H and 1 Si)": {"ang": [1.97], "bond_index_ICOBI": [0.46]}}, "height_of_its_lowest_Si_over_the_outermost_O_ang": 0.96, "its_most_changed_bonds_free_and_adsorbed_ang": {"Si–H": [[1.523, 1.505], [1.523, 1.507]]}, "angles_free_and_adsorbed_deg": {"at its bonded Si": [[90.8], [98.0]]}, "largest_move_in_the_slab_but_for_H_ang": {"O": 0.44}, "shortest_distance_to_its_periodic_images_ang": 11.23}, "parts_of_the_energy_eV": {"straining_the_slab": 0.43, "straining_the_adsorbate": 0.04, "joining_the_two_in_those_shapes": -1.73}, "rVV10's_term_within_the_whole_eV": -0.13, "bader_charges_e": {"net_on_the_adsorbate's_atoms": 0.14, "at_its_closest_bonds_before_and_after": {"adsorbate Si (which had bonds to 2 H)": [1.39, 1.53], "surface O (which had bonds to 1 H and 1 Si)": [-1.46, -1.52]}}, "dipole_of_the_free_adsorbate_debye": 0.19, "shift_of_the_vacuum_level_on_adsorption_eV": 0.21, "vibrations": {"about": "Harmonic and unscaled. The slab is fixed but for atoms bonded to the adsorbate (unless 6.5 or more times as heavy as their partner), so some modes are partly the slab's. The zero-point change is with all of it fixed. The adsorbed list has only modes with over 12% of their kinetic energy on the adsorbate, so it may lack the Si–O stretching against the surface, in which mostly the slab's lighter atom moves. Modes against the surface are rough, and those under 100 cm⁻¹ aren't listed.", "free_per_cm": [2041, 2038, 1010], "adsorbed_per_cm": [2105, 2091, 959, 801, 711, 641, 264, 227, 218, 136, 113], "change_of_zero_point_energy_on_adsorption_eV": 0.14}, "structure": {"about": "In Å, from the slab's nearest atom, with z along the outward normal.", "cell_ang": [[12.857, 0.0, 0.0], [-2.052, 12.692, 0.0], [0.0, 0.0, 25.0]], "adsorbate": ["Si -1.30 0.78 1.25", "H -2.18 -0.45 1.18", "H -0.45 0.37 2.42"], "nearest_atoms_of_the_slab": ["O 0.00 0.00 0.00", "H -0.76 2.95 0.63", "H 0.93 0.13 0.26", "H -3.07 2.66 0.51", "O -1.79 -0.95 -1.74", "O -4.32 -1.11 -1.07", "O -0.19 3.73 0.41", "Si -0.25 -0.57 -1.56", "Si -3.28 -0.34 -2.03", "O -3.14 1.23 -1.72", "O -3.74 3.15 0.00"]}}, "orbital_levels_from_the_vacuum_eV": {"about": "A thin slab's edges differ from a thick crystal's, and may be those of either face. An empty level within 1.2 eV of the vacuum is left out.", "r²SCAN+rVV10": {"clean_slab_over_the_whole_zone": {"highest_filled": -8.31, "lowest_empty": -1.59}, "free_adsorbate": {"highest_filled": -6.02, "lowest_empty": -3.78}, "with_the_adsorbate_on_the_mesh": {"highest_filled": -5.68, "lowest_empty": -2.0, "shares_of_those_on_the_adsorbate": [0.65, 0.38]}}, "HSE06": {"clean_slab_over_the_whole_zone": {"highest_filled": -9.17, "lowest_empty": -1.4}, "free_adsorbate": {"highest_filled": -6.49, "lowest_empty": -3.48}, "with_the_adsorbate_on_the_mesh": {"highest_filled": -6.13, "lowest_empty": -1.72, "shares_of_those_on_the_adsorbate": [0.66, 0.37]}}}, "runs_below": "They are those on the slab with its adsorbate, and any that ran out of memory. The references' had like inputs, and are left out with their warnings. The first steps were stopped after six on purpose, which the DFT code can call a failure.", "run_times": ["search for poses with the learned potential PET-MAD-S 1.6.0 and D3 (115 atoms): 959 s on 16 vCPUs (AMD EPYC).", "r²SCAN+rVV10 first steps from several poses in the DFT code, 3 runs (115 atoms): 117 to 242 s each on 8 vCPUs (AMD EPYC).", "r²SCAN+rVV10 relaxation, 4 runs (115 atoms): 78 to 173 s each on 8 vCPUs (AMD EPYC).", "relaxations with a learned potential, and not DFT (115 atoms): 32 s on one shared H100.", "r²SCAN+rVV10 forces at displaced structures, for vibrations, in the DFT code (115 atoms): 782 s on 8 vCPUs (AMD EPYC).", "r²SCAN+rVV10 single point, 3 runs (115 atoms): 123 to 240 s each on 8 vCPUs (AMD EPYC).", "rev-vdW-DF2 and RPBE single points, 2 runs (115 atoms): 38 to 40 s each on 8 vCPUs (AMD EPYC).", "HSE06 single point, 2 runs (115 atoms): 17 to 18 s each on one H200.", "ωB97M-V single point, 2 runs (115 atoms): 18 to 21 s each on one H200."]}